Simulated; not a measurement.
{"formula": "Pd6Au5S", "space_group": "Immm", "property": "relaxed structure and formation energy", "method": {"name": "r²SCAN", "program": "dft", "known_error": "On alloys and other crystals with few anions or none in our tests, it missed measured formation enthalpies by 0.05 eV per atom and volumes by 1.5% on average. Its competing phases and elements may have used any of our builds. Put on one zero, their energies agreed within 0.13 meV per atom in nine of ten, but about one magnetic run in fifty ended in another state."}, "notes": ["The values with spin–orbit coupling rest on a further run, with no atom moved. All the others leave it out.", "The hull is built from a list of measured and predicted phases of these elements, in the same method. Most of those were relaxed by a learned potential and then loosely by DFT, which in a few left the potential's cell as it was.", "In our tests the cohesive energies of 22 transition metals missed by 0.4 eV per atom on average, and a compound carries its elements' errors in proportion.", "The states at the Fermi level are averaged over about 0.1 eV.", "A label such as Pd1 counts that element's sites, in the structure's order.", "The formation energy is relative to fcc Pd (ferromagnetic in r²SCAN, unlike the real metal; the moments lower that metal by about 10 meV per Pd atom), fcc Au and orthorhombic S₈.", "Our list of phases has no other structure of this formula, so none was compared."], "structure": {"cell": {"a": 4.396, "b": 6.986, "c": 12.543}, "sites": [["Pd", "4g", 0, 0.2985, 0], ["Pd", "8l", 0, 0.2137, 0.3516], ["Au", "2b", 0, 0.5, 0.5], ["Au", "4i", 0, 0, 0.1515], ["Au", "4j", 0.5, 0, 0.2946], ["S", "2c", 0.5, 0.5, 0]], "relaxed_in": "r²SCAN", "before_relaxation": {"source": "a guess, made by putting other elements into a known structure and scaling its cell", "space_group": "Immm", "cell": {"a": 4.261, "b": 7.274, "c": 12.544}, "sites": [["Pd", "4g", 0, 0.2741, 0], ["Pd", "8l", 0, 0.235, 0.3393], ["Au", "2b", 0, 0.5, 0.5], ["Au", "4i", 0, 0, 0.1583], ["Au", "4j", 0.5, 0, 0.3116], ["S", "2c", 0.5, 0.5, 0]]}}, "values": {"formation_energy_eV_per_atom": -0.114, "energy_above_hull_meV_per_atom": 56, "cohesive_energy_eV_per_atom": 3.84, "band_gap_eV": 0.0, "states_at_fermi_level_per_eV_per_atom": 0.37, "unenhanced_sommerfeld_coefficient_mJ_per_K2_per_mol_of_atoms": 0.88, "density_g_per_cm3": 14.27, "volume_Å3_per_atom": 16.05, "magnetic_order": "none", "formation_energy_with_spin_orbit_eV_per_atom": -0.115, "band_gap_with_spin_orbit_eV": 0.0, "states_at_fermi_level_with_spin_orbit_per_eV_per_atom": 0.39, "dimensions_of_bonding": 3, "is_polar": false, "nearest_neighbours_Å": {"Pd–S": 2.39, "Pd–Au": 2.71}, "neighbours": {"Pd1": "2 S at 2.61 Å, 5 Pd (1 at 2.81 and 4 at 2.88 Å) and 6 Au (2 at 2.82, 2 at 2.94 and 2 at 3.03 Å)", "Pd2": "1 S at 2.39 Å, 7 Au at 2.71 to 2.97 Å and 3 Pd (2 at 2.88 and 1 at 2.99 Å)", "Au1": "8 Pd (4 at 2.73 and 4 at 3.03 Å) and 4 Au at 2.91 Å [cuboctahedron]", "Au2": "8 Pd (2 at 2.82, 2 at 2.92 and 4 at 2.97 Å) and 4 Au (2 at 2.84 and 2 at 2.91 Å) [distorted cuboctahedron]", "Au3": "8 Pd (2 at 2.71, 4 at 2.75 and 2 at 2.94 Å) and 2 Au at 2.84 Å", "S": "8 Pd (4 at 2.39 and 4 at 2.61 Å) [SPd₈ cube]"}, "lowest_mixture_of_other_formulas": [{"formula": "PdAu", "space_group": "I4_1/amd", "share_of_atoms": 0.833, "formation_energy_eV_per_atom": -0.111, "structure_is_from": "our own calculations"}, {"formula": "PdS", "space_group": "P4_2/m", "share_of_atoms": 0.167, "formation_energy_eV_per_atom": -0.467, "structure_is_from": "the Materials Project"}], "energy_above_that_mixture_meV_per_atom": 56}, "notes_on_the_results": {"notes": ["DFT reaches this structure both by itself and after a learned potential has taken the relaxation's first steps. No distortion of lower symmetry was looked for, except any that an order of spins or orbitals brings, so the crystal may be unstable against one.", "No lower state came from starting with parallel spins."]}, "run_times": {"relaxation_and_ground_state": ["The learned potential PET-MAD, first guess at the structure, which DFT may not use (12 atoms): 10 s on 4 vCPUs (AMD EPYC).", "r²SCAN single point, 5 runs (12 atoms): from 21 s to 37 s (both of those: 48 k-points, spin-polarised) on 4 vCPUs (Intel Xeon), summing to 2.4 min.", "r²SCAN single point (12 atoms, 480 k-points): 18 s on 16 vCPUs (Intel Xeon).", "r²SCAN relaxation, 2 runs (12 atoms): 23 s (192 k-points, 6 steps) and 43 s (480 k-points, 5 steps) on 16 vCPUs (Intel Xeon).", "r²SCAN relaxation (12 atoms, 96 k-points, 6 steps): 43 s on 4 vCPUs (Intel Xeon).", "r²SCAN single point with band energies (12 atoms, 240 k-points, bands at 193 k-points): 35 s on 16 vCPUs (Intel Xeon).", "r²SCAN single point with density of states (12 atoms, 135 k-points, 1,080-point k-mesh for the density of states): 18 s on 16 vCPUs (Intel Xeon).", "r²SCAN+SOC single point with density of states (12 atoms, 135 k-points, 1,080-point k-mesh for the density of states): 65 s on 16 vCPUs (Intel Xeon).", "Together these used 67 vCPU-minutes."]}}